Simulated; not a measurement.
{"fragment": "Rh(CO)", "formula": "RhCO", "covered_by": "Si*, 24 in the cell, or 15.2 a nm²", "face": "MnP-type RhSi(011)", "about": "Part of a network of reactions for the thermal atomic layer deposition of RhSi on itself. The slab was cut from the crystal at rev-vdW-DF2's lattice (a = 5.570, b = 3.107, c = 6.393 Å), and is 7.0 Å thick, with its lowest 50% of atoms held and Si outermost. In rev-vdW-DF2 it had the lowest surface energy of 38 endings of 9 low-index faces that aren't polar, each in its smallest cell, at chemical potentials midway between those of the film's equilibria with its two neighbouring solids. In rev-vdW-DF2's tests of this slab with Cl, CO and an adatom, a finer k-mesh than the energies' moved an energy of adsorption by up to 0.02 eV (1.2%), and more held layers by 0.05 eV (3.8%), where the percentages are of those energies' mean size. The film is taken to be this form of the crystal, though it may grow in another, or be amorphous.", "method": "Plane-wave PAW DFT in our DFT code. rev-vdW-DF2 made the structures and vibrations, from starts that learned potentials proposed, and r²SCAN+rVV10, optB88-vdW and RPBE are single points on those structures. optB88-vdW is close kin to rev-vdW-DF2, so their agreement shows little. RPBE has no dispersion, so it binds large fragments too weakly, to the slab and to each other. A star marks what is adsorbed. Energies are electronic, with no zero-point energy unless they say so. PET-MAD ran with D3 dispersion. The slab is Rh48Si48, with its lowest 48 atoms held, in a cell of 1.58 nm² by 25 Å, with a dipole correction. Its k-mesh is 2×2 shifted for structures and 2×2 shifted for energies, which are extrapolated from a Gaussian smearing of 0.2 eV. Each energy had a search for lower electronic states. rev-vdW-DF2's also tested for a magnet, and the other methods have spin only where it found one. In a bond or a structure the slab's atoms are marked (s) and the layer's (l), and z is from the slab's highest atom under the layer alone. Atoms count as bonded within 1.22 times the sum of their covalent radii plus 0.1 Å, and hollows of different stacking aren't told apart. Wavenumbers are with the slab held still, so by the reduced mass the stretch of a bond to one of its atoms is too low, by up to about half where that atom is much the lighter. The layer is held still too, so the stretch of a heavy atom's bond to one of its light atoms can be several times too low. The layer serves as the surface. Its atoms stay near their places in the lowest arrangement found in which all touch the slab, and none of the slab's moves by over about 1.8 Å. Each energy is taken against that layer alone. Whatever the equation names is added to the whole layer. Whether such a layer would form, or last at a process's temperature, isn't tested here.", "the_layer_alone_in_rev-vdW-DF2": {"copies_by_their_bonds": {"Si to 2 Rh and 1 Si": 8, "Si to 1 Si": 7, "Si to 1 Rh and 1 Si": 5, "Si to 1 Rh and 2 Si": 4}, "contacts_of_bonding_length_between_copies": {"Si–Si": 34}}, "known_errors": ["Against 9 binding energies of H, O and small molecules on Ru, Rh and Ir, derived from measurements, the mean absolute error was 0.33 eV (29% of the mean size) in rev-vdW-DF2, 0.49 (43%) in r²SCAN+rVV10, 0.33 (29%) in optB88-vdW and 0.29 (25%) in RPBE. In rev-vdW-DF2, all of them were too strong. RPBE's error is mostly that of NH₃ and two alkanes, which it binds too weakly or not at all. In rev-vdW-DF2, 7 differences between them of over 0.2 eV (0.61 on average) were 25% off, and 100% had the right sign. So rev-vdW-DF2 missed our pass mark (0.2 eV and 25%, with differences under 50% off and 85% right in sign). Trends between faces are barely tested. No measured case had a halogen, a precursor or a large ligand, or was on Mo or a compound.", "In all 26 whole reactions that were checked against tabulated enthalpies (of metal halides, carbonyls and RuO₄), all four methods put the way from the gaseous precursor to the film too far uphill, by a mean 1.6 to 1.9 eV a molecule (47% to 57% of the mean size). Their spread doesn't show this error, and how it's shared among the steps is unknown.", "That check is of clean faces. Among spectators only two values were checked, water's binding among O on Ru and CO's barrier to burning among O on Rh (with 0.44 of a layer, against the measured 0.5), and the mean absolute error was 0.18 eV (20% of the mean size) in rev-vdW-DF2, 0.33 (37%) in r²SCAN+rVV10, 0.18 (21%) in optB88-vdW and 0.27 (30%) in RPBE. These are too few for a pass.", "A lower arrangement may exist. A fragment that is no step's reactant has seldom had such a start.", "Of 161 random states and tops on covered faces, a search twice as long from another seed found one lower by over 0.1 eV for 29 (18%), by 1.12 eV at most, and only a higher one for 25. It found one for 1 of the 2 that had none.", "In 14 random cases with no spin in the narrower cells, VASP's r²SCAN+rVV10 gave the saddles' heights over their two ends within 0.008 eV of this program's on average (1.0% of their mean size), and 0.04 eV at worst."], "search": "The learned potential PET-MAD relaxed 112 starts, and then 64 changes to the lowest. Another learned potential relaxed the lowest again, with more starts. DFT relaxed 3 of the proposed structures.", "reaction": "Rh(solid) + CH4(g) + H2O(g) → Rh(CO)* + 3 H2(g)", "its_energy_eV": {"covered": {"rev-vdW-DF2": 0.34, "r²SCAN+rVV10": 0.39, "optB88-vdW": 0.26, "RPBE": 0.53, "range": "0.27 eV, 71% of their mean size (0.13 eV without RPBE)", "signs": "agree"}, "clean": {"rev-vdW-DF2": 1.33, "r²SCAN+rVV10": 1.54, "optB88-vdW": 1.21, "RPBE": 1.51}}, "rise_from_the_clean_face_eV": {"rev-vdW-DF2": -0.99, "r²SCAN+rVV10": -1.15, "optB88-vdW": -0.96, "RPBE": -0.99, "range": "0.19 eV, 19% of their mean size (0.19 eV without RPBE)", "signs": "agree"}, "in_rev-vdW-DF2": {"bonded": "Rh to 5 Si", "bonded_on_the_clean_face": "Rh to 4 Rh and 2 Si", "bonds_to_the_slab_Å": {"Rh1–Si(l)": [2.33, 2.34, 2.37, 2.49], "Rh1–Si(s)": [2.52]}, "own_bonds_Å": {"Rh1–C2": 1.93, "C2–O3": 1.15}, "bader_charge_e": -0.92, "bader_charges_e": {"Rh1": -0.75, "C2": 0.94, "O3": -1.11}, "work_function_eV": {"the_layer_alone": 4.76, "with_it": 4.93}, "wavenumbers_cm-1": "42 47 149 166 194 394 405 423 1993", "structure_Å": "Rh1 0.00 0.00 2.40; C2 -0.52 0.53 4.18; O3 -0.82 0.92 5.22; Si(s) 0.94 -0.02 0.07; Si(l) -1.93 0.07 1.08; Si(l) -1.06 -2.18 1.83; Si(l) 0.14 2.16 1.45; Si(l) 2.07 -1.05 2.32"}, "run_times": ["a search for a fragment's layers with the learned potential PET-MAD (132 atoms): 6,828 s on 16 vCPUs (AMD EPYC).", "anneals by molecular dynamics, and relaxations with a learned potential, and not DFT (120 atoms): 67 s on one shared H100.", "relaxations with a learned potential, and not DFT, 2 runs (120 to 123 atoms): 1 to 35 s each on one shared H100.", "rev-vdW-DF2 relaxation of a slab in our DFT code, 8 runs (120 to 123 atoms): 104 to 503 s each on 16 vCPUs (AMD EPYC, Intel Xeon).", "rev-vdW-DF2 single point on a slab in our DFT code, with a search for lower electronic states, 4 runs (120 to 123 atoms): 62 to 602 s each on 16 vCPUs (AMD EPYC, Intel Xeon).", "a search for a fragment's poses with the learned potential PET-MAD (123 atoms): 724 s on 16 vCPUs (AMD EPYC).", "r²SCAN+rVV10 single point on a slab in our DFT code, with a search for lower electronic states, 2 runs (120 to 123 atoms): 136 to 237 s each on 16 vCPUs (AMD EPYC, Intel Xeon).", "optB88-vdW single point on a slab in our DFT code, with a search for lower electronic states, 2 runs (120 to 123 atoms): 39 to 56 s each on 16 vCPUs (AMD EPYC).", "RPBE single point on a slab in our DFT code, with a search for lower electronic states, 2 runs (120 to 123 atoms): 36 to 42 s each on 16 vCPUs (AMD EPYC, Intel Xeon).", "rev-vdW-DF2 force constants of an adsorbate by finite differences in our DFT code (123 atoms): 317 s on 16 vCPUs (AMD EPYC)."]}